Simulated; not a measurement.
{"material": "ZrO2 with Al on 12.5% of the cation sites and Mo on 6.25% of the cation sites, stress-free", "series": ["Fluorite oxides with 4 Al on cation sites and 2 Mo on cation sites, in a cell of 32 formula units, stress-free: the host changes", "ZrO2 with 2n Al on cation sites and n Mo on cation sites, in a cell of 32 formula units, stress-free: the number n changes", "ZrO2 with 4 X on cation sites and 2 Mo on cation sites, in a cell of 32 formula units, stress-free: the element X changes"], "method": "Plane-wave PAW DFT in our DFT code, with static nuclei, in a neutral periodic cell of 32 formula units, Zr26Al4Mo2O64. Structures were searched with the learned potential PET-MAD, which also proposed the steps, and relaxed on r²SCAN+rVV10's forces at the k-point (¼, ¼, ¼). Values in r²SCAN, PBEsol and LDA are each relaxed again in that functional, on its own lattice, and HSE06's are single points on the r²SCAN+rVV10 structures. Energies, gaps and charges are taken on four k-points that include Γ, after a search for lower electronic states, which also tries spin in the main method, and in the others if the gap is narrow. A gap is between the last filled and the first empty level there, a defect's included. The smooth cutoff is centred at 570 eV, or 510 eV in HSE06. The cell's edges are free and its angles held, but for the monoclinic phase's own. The polar phase's long axis is a, its polar and spacer layers alternate along b, and its polar axis is c. Space groups are those of the pure oxides. Each phase was tested for a plateau by relaxing its atoms further, towards 0.001 eV/Å, and then its cell if they moved, and any fall of over 0.5 meV per formula unit was kept. The cations are in one fixed quasi-random arrangement. Coordinations are Hoppe's effective ones, with their weighted bond lengths. The search for the tetragonal phase leans against forms in which Hf and Zr lose their eighth bond, and of two searches for a sevenfold phase, one that keeps it whole is preferred to one that half collapses. Two cells' levels are lined up by the mean electrostatic potential at their O atoms. There is no vibrational, surface or interface energy.", "known_errors": ["The checks against measurements give mean differences, for r²SCAN+rVV10 unless another method is named. Our marks were set beforehand. A value's is in brackets, and changes between compositions or stresses have to be within 50% of their size, with 80% going the right way.", "The polar phase's lattice constants, against measured ones of HfO2 with Ce, Y or Zr and of ZrO2: 0.6% off on 16 values (mark 1%). This met our marks.", "The HSE06 gap, against a film of Hf0.5Zr0.5O2: 6% too high on 1 value (mark 10%). This met our marks.", "The tetragonal phase's energy over the monoclinic's at 0 K, against the heats of that change in hot HfO2 and ZrO2: 28% too high on 2 values (mark 30%); the change is 98% off. This missed our marks.", "Whether the dopants with which one lab found a high remanent polarisation (Y, La, Sr, Ba, Nd, Sm and Er) favour polar over monoclinic HfO2, at 6.25%, more than those with a low one (Al, Ga, In, Mg, Co and Ni): 42 of 42 pairs go the right way. This met our marks. The order within either group wasn't tested.", "Which way HfO2's phases move with more Y, Sr, Ba, Mg or Ce, against experiment: 5 of 6 go the right way. This met our marks. The wrong one is Mg's.", "Other dopants weren't checked, nor the effects of vacancies or strain.", "VASP's r²SCAN+rVV10 differs by 6% on 23 energies (of 36 meV per formula unit on average).", "In undoped crystals, on 33 energies (of 47 meV per formula unit on average), the differences from the RPA are 6% for r²SCAN+rVV10, 33% for r²SCAN, 13% for PBEsol, 35% for LDA and 50% for HSE06.", "A doped cell's stress-free phases are searched twice, the second time harder. So a lower form may remain.", "Another quasi-random arrangement of the dopants changed 84 energies between phases by 24% on average, and 28 meV per formula unit at most."], "doubts": ["Some of these results are doubtful; see the notes after them."], "energy_over_the_monoclinic_phase_meV_per_formula_unit": {"antipolar orthorhombic (Pbca)": {"r²SCAN+rVV10": 81.0, "r²SCAN": 102.8, "PBEsol": 88.8, "LDA": 71.5, "HSE06": 120.3, "methods_agree_on_the_sign": "yes"}, "tetragonal (P4₂/nmc)": {"r²SCAN+rVV10": -12.3, "r²SCAN": 1.3, "PBEsol": 6.8, "LDA": -9.9, "HSE06": 13.1, "methods_agree_on_the_sign": "no"}}, "lowest_of_these": {"r²SCAN+rVV10": "tetragonal", "r²SCAN": "monoclinic or tetragonal (within 2 meV)", "PBEsol": "monoclinic", "LDA": "tetragonal", "HSE06": "monoclinic"}, "r²SCAN+rVV10_over_the_polar_phase_in_two_other_quasi_random_arrangements_searched_once_meV_per_formula_unit": ["no polar phase was found", "no polar phase was found"], "phases": {"polar orthorhombic (Pca2₁)": {"search": "PET-MAD relaxed 27 starts, of which 0 kept this phase, and r²SCAN+rVV10 refined 2.", "not_found": "In r²SCAN+rVV10 it relaxed to a structure nearer to the tetragonal phase. It ended 0.32 Å rms from the pure tetragonal phase, with 1 atom over 0.7 Å from its sites, and 14% of the way to the polar phase. That end lies at -12.3 meV per formula unit from the monoclinic phase."}, "monoclinic (P2₁/c)": {"search": "PET-MAD relaxed 51 starts, of which 51 kept this phase, and r²SCAN+rVV10 refined 2.", "r²SCAN+rVV10": {"a_b_c_A": [5.343, 5.087, 5.097], "angles_deg": [90.0, 90.0, 98.3], "volume_per_cation_site_A3": 34.28, "by_element": {"Al": {"coordination": 4.9, "bond_A": 1.893, "bader_charge_e": 2.59}, "Zr": {"coordination": 6.4, "bond_A": 2.124, "bader_charge_e": 2.68}, "Mo": {"coordination": 4.9, "bond_A": 1.885, "bader_charge_e": 2.84}, "O": {"coordination": 3.0, "bond_A": 2.069, "bader_charge_e": -1.34}}}, "r²SCAN": {"a_b_c_A": [5.36, 5.101, 5.112], "angles_deg": [90.0, 90.0, 98.4]}, "PBEsol": {"a_b_c_A": [5.315, 5.08, 5.113], "angles_deg": [90.0, 90.0, 98.9]}, "LDA": {"a_b_c_A": [5.257, 5.037, 5.085], "angles_deg": [90.0, 90.0, 98.9]}, "gap_eV": {"r²SCAN+rVV10": 2.35, "r²SCAN": 2.38, "PBEsol": 1.98, "LDA": 1.93, "HSE06": 3.32}}, "antipolar orthorhombic (Pbca)": {"search": "PET-MAD relaxed 67 starts, of which 67 kept this phase, and r²SCAN+rVV10 refined 4.", "r²SCAN+rVV10": {"a_b_c_A": [5.206, 4.986, 5.038], "volume_per_cation_site_A3": 32.69, "by_element": {"Al": {"coordination": 5.1, "bond_A": 1.943, "bader_charge_e": 2.59}, "Zr": {"coordination": 6.7, "bond_A": 2.142, "bader_charge_e": 2.69}, "Mo": {"coordination": 5.4, "bond_A": 1.918, "bader_charge_e": 2.83}, "O": {"coordination": 3.2, "bond_A": 2.091, "bader_charge_e": -1.34}}}, "r²SCAN": {"a_b_c_A": [5.217, 5.006, 5.054]}, "PBEsol": {"a_b_c_A": [5.195, 4.978, 5.026]}, "LDA": {"a_b_c_A": [5.154, 4.938, 4.985]}, "gap_eV": {"r²SCAN+rVV10": 2.23, "r²SCAN": 2.26, "PBEsol": 1.94, "LDA": 1.88, "HSE06": 3.23}}, "tetragonal (P4₂/nmc)": {"search": "PET-MAD relaxed 59 starts, of which 59 kept this phase, and r²SCAN+rVV10 refined 8.", "r²SCAN+rVV10": {"a_b_c_A": [5.226, 5.034, 5.053], "volume_per_cation_site_A3": 33.23, "by_element": {"Al": {"coordination": 4.5, "bond_A": 1.849, "bader_charge_e": 2.59}, "Zr": {"coordination": 6.4, "bond_A": 2.137, "bader_charge_e": 2.69}, "Mo": {"coordination": 4.8, "bond_A": 1.869, "bader_charge_e": 2.85}, "O": {"coordination": 2.9, "bond_A": 2.061, "bader_charge_e": -1.34}}, "rms_shift_from_the_pure_phase_A": 0.32, "share_of_Hf_and_Zr_with_eight_bonds_of_those_that_vacancies_allow": 0.46}, "r²SCAN": {"a_b_c_A": [5.25, 5.045, 5.066]}, "PBEsol": {"a_b_c_A": [5.208, 5.029, 5.045]}, "LDA": {"a_b_c_A": [5.147, 4.993, 5.005]}, "gap_eV": {"r²SCAN+rVV10": 2.55, "r²SCAN": 2.57, "PBEsol": 2.28, "LDA": 2.26, "HSE06": 3.54}}, "non-polar orthorhombic (Pbcn)": {"search": "PET-MAD relaxed 51 starts, of which 51 kept this phase, and r²SCAN+rVV10 refined 2.", "not_found": "In r²SCAN+rVV10 it relaxed to a structure nearer to the tetragonal phase. It ended 0.32 Å rms from the pure tetragonal phase, with 1 atom over 0.7 Å from its sites, and 14% of the way to the polar phase. That end lies at -12.3 meV per formula unit from the monoclinic phase."}}, "r²SCAN+rVV10_structure_of_the_polar_start's_end": {"cell_A": [[10.452, 0.0, 0.0], [0.0, 10.068, 0.0], [0.0, 0.0, 10.106]], "fractional_positions": {"Al": "0.0014 0.0057 0.0063; 0.5075 0.5329 0.5914; 0.5120 0.7517 0.7824; 0.7677 0.4922 0.2609", "Zr": "0.9943 0.9958 0.5027; 0.0027 0.2376 0.2505; 0.0022 0.2439 0.7626; 0.9895 0.5088 0.0147; 0.9975 0.5012 0.5138; 0.0006 0.7664 0.2434; 0.9906 0.7662 0.7704; 0.2596 0.0112 0.2784; 0.2579 0.0129 0.7853; 0.2437 0.2602 0.0127; 0.2598 0.2521 0.5339; 0.2441 0.5096 0.7611; 0.2585 0.7669 0.0104; 0.2473 0.7682 0.5252; 0.5073 0.9938 0.0262; 0.4960 0.9972 0.5387; 0.5239 0.2678 0.7633; 0.4843 0.5043 0.0208; 0.4997 0.7243 0.2970; 0.7404 0.9747 0.2772; 0.7444 0.9965 0.7753; 0.7526 0.2447 0.0152; 0.7667 0.2488 0.5057; 0.7656 0.4965 0.7666; 0.7293 0.7328 0.0428; 0.7446 0.7262 0.5261", "Mo": "0.2339 0.5189 0.2590; 0.5334 0.2496 0.2754", "O": "0.1722 0.1480 0.1627; 0.1039 0.1259 0.3969; 0.1527 0.1281 0.6561; 0.0989 0.1157 0.9051; 0.0900 0.3864 0.1366; 0.1932 0.3830 0.3714; 0.1102 0.3706 0.6271; 0.1486 0.3645 0.8749; 0.1476 0.6344 0.1332; 0.0754 0.6017 0.3547; 0.1525 0.6167 0.6170; 0.0837 0.6148 0.8724; 0.0906 0.8876 0.1068; 0.1469 0.8647 0.3689; 0.0866 0.8620 0.6169; 0.1642 0.8530 0.8573; 0.4270 0.1311 0.1867; 0.3459 0.1038 0.4314; 0.3988 0.1458 0.6692; 0.3475 0.1051 0.9380; 0.3239 0.4070 0.1422; 0.4343 0.3410 0.3754; 0.3705 0.4060 0.6272; 0.4001 0.3607 0.8949; 0.3891 0.6366 0.1556; 0.3195 0.6132 0.3850; 0.4015 0.6532 0.6741; 0.3270 0.5982 0.9200; 0.3459 0.8983 0.1335; 0.3979 0.8616 0.3990; 0.3338 0.9074 0.6310; 0.4124 0.8599 0.8899; 0.6668 0.1059 0.1405; 0.6031 0.1198 0.3913; 0.6511 0.1307 0.6364; 0.5958 0.1347 0.8961; 0.5733 0.3404 0.1239; 0.6858 0.3529 0.3484; 0.6170 0.3944 0.6312; 0.6500 0.3937 0.8945; 0.6430 0.5914 0.1752; 0.5667 0.6162 0.4483; 0.6426 0.6383 0.6842; 0.5727 0.6550 0.9258; 0.5926 0.8544 0.1679; 0.6429 0.8677 0.4207; 0.5790 0.8864 0.6845; 0.6665 0.8952 0.9312; 0.9185 0.1269 0.1043; 0.8539 0.1108 0.3712; 0.9049 0.1245 0.6212; 0.8375 0.1565 0.8575; 0.8401 0.3747 0.1460; 0.9319 0.3478 0.4028; 0.8616 0.3706 0.6419; 0.9018 0.3862 0.8891; 0.8880 0.6210 0.1500; 0.8209 0.5848 0.4050; 0.8977 0.6229 0.6433; 0.8380 0.6434 0.8966; 0.8440 0.8665 0.1471; 0.8927 0.8525 0.3941; 0.8348 0.8672 0.6482; 0.9166 0.9125 0.8840"}}, "notes_on_the_results": {"doubts": ["The cell that is listed as the monoclinic phase is strongly distorted, and lies 27% of the way to the tetragonal phase.", "The cell that is listed as tetragonal is so only on average. It has distorted with the cell's own period, and only 46% of the Hf and Zr that could have eight bonds keep them. An undistorted tetragonal phase would lie higher."]}, "run_times": ["one phase's search with PET-MAD, and its r²SCAN+rVV10 relaxations in our DFT code, 20 runs (96 atoms): 141 to 810 s each on 8 vCPUs (AMD EPYC, AMD EPYC 9755, Intel Xeon, Intel Xeon 6975P-C).", "tighter r²SCAN+rVV10 relaxations of the phases in our DFT code, 9 runs (96 atoms): 56 to 80 s each on 8 vCPUs (AMD EPYC 9755, Intel Xeon 6975P-C).", "r²SCAN+rVV10 single points in our DFT code, with a search for lower electronic states and Bader charges (96 atoms): 1,459 s on 8 vCPUs (Intel Xeon Platinum 8488C).", "the phases, bands and saddle relaxed again in r²SCAN, in our DFT code, with steps from PET-MAD (96 atoms): 223 s on 8 vCPUs (AMD EPYC 9755).", "tighter r²SCAN relaxations of the phases in our DFT code (96 atoms): 191 s on 8 vCPUs (AMD EPYC 9755).", "r²SCAN single points in our DFT code, with a search for lower electronic states (96 atoms): 224 s on 8 vCPUs (AMD EPYC 9755).", "the phases, bands and saddle relaxed again in PBEsol, in our DFT code, with steps from PET-MAD (96 atoms): 238 s on 8 vCPUs (AMD EPYC 9755).", "tighter PBEsol relaxations of the phases in our DFT code (96 atoms): 135 s on 8 vCPUs (AMD EPYC 9755).", "PBEsol single points in our DFT code, with a search for lower electronic states (96 atoms): 64 s on 8 vCPUs (AMD EPYC 9755).", "the phases, bands and saddle relaxed again in LDA, in our DFT code, with steps from PET-MAD (96 atoms): 150 s on 8 vCPUs (AMD EPYC 9755).", "tighter LDA relaxations of the phases in our DFT code (96 atoms): 107 s on 8 vCPUs (AMD EPYC 9755).", "LDA single points in our DFT code, with a search for lower electronic states (96 atoms): 71 s on 8 vCPUs (Intel Xeon Platinum 8488C).", "HSE06 single points in our DFT code, with a search for lower electronic states (96 atoms): 26 s on one H100."]}